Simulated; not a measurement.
{"title": "Further dissociation, on bare Si(100), with buckled dimers (p(2×2)): first MoO₂Cl₂ dissociates at its bond to Cl; and in this step the fragment gives Cl to the face", "sort": "further dissociation", "process": "Steps of this sort occur in chemical vapour and atomic layer deposition. These molecules and this surface are one of many combinations that were calculated for comparison, and need not be a working process.", "equation": "MoO₂Cl* → MoO₂* + Cl*", "notation": "A star marks what is bound to the surface.", "surface": "bare Si(100), with buckled dimers (p(2×2)), carrying the product of MoO₂Cl₂ → MoO₂Cl* + Cl*. Its Mo atom is bonded to one Si of the face's own", "molecules": ["MoO₂Cl₂, dichlorodioxomolybdenum"], "series": [{"series": "on several surfaces: first MoO₂Cl₂ dissociates at its bond to Cl; and in this step the fragment gives Cl to the face", "what_changes": "the surface", "here": "bare Si(100), with buckled dimers (p(2×2))"}, {"series": "on bare Si(100), with buckled dimers (p(2×2)): MoO₂Cl₂ loses one Cl after another, the first as it arrives from the gas", "what_changes": "the number of ligands already lost", "here": 1}], "method": {"slab": "The slab was cut from the bulk crystal, with 7 atomic layers and an H-capped back. The lowest 2 layers and their H are held. The cell has r²SCAN+rVV10's own lattice constants. The p(2×2) buckling stands in for the real face's closely related c(4×2). For this record DFT relaxed all but the 32 held atoms of the slab's 77 (MoSi₅₆H₁₆O₂Cl₂), in a periodic cell of 10.87 by 10.87 Å at 90° (1.18 nm²) that is 25 Å high.", "dft": "Plane-wave PAW DFT in our DFT code, with a cutoff of 540 eV (around which the plane waves fade out), a 2×2 mesh of k-points shifted from Γ by 0.5 and 0.5 of a step, Gaussian smearing of 0.01 eV and a dipole correction. Structures were converged on r²SCAN+rVV10's own forces, to 0.03 eV/Å unless a doubt says otherwise, by our optimiser, in which a learned potential only chooses the next point. Each energy is then a single point with a search for lower electronic states, magnetic ones included. The values in HSE06-D3(BJ), rev-vdW-DF2 and RPBE are such single points on r²SCAN+rVV10's structures, and not those methods' own minima or saddles. RPBE has no dispersion term, so can put a state that dispersion binds, as it does a large adsorbed molecule, far too high.", "search": "Paths were searched with the potential PET-MAD (PET-MAD-S 1.6, learned from r²SCAN without spin), with D3(BJ) added. From 3 choices of reacting atoms it relaxed 292 poses with the bonds half made, tried to climb from 12 of them to saddles, and drove the bonds from 30 other starts, and found 24 paths, repeats included. A second learned potential made 121 further searches for saddles. 3 of the lowest paths were then tried in DFT. The record gives one that runs downhill from the gas if there is one, and otherwise the lowest, preferring those without side reactions. Each saddle has a negative curvature in DFT, and was followed down on both sides. A lower path, or another reaction altogether, may exist.", "zero_point_terms": "They are harmonic, from the vibrations of 12 atoms at and around the reacting bonds, with all the others held. Each is for r²SCAN+rVV10's own states, and needn't suit a method whose value is between others.", "warnings": "The optimiser's points go through the program's interface for dynamics, which can warn of a trajectory's energy whenever the search jumps to an unrelated structure. A real change of electronic state at a given structure shows against its single point, and is then listed as a doubt."}, "known_errors": ["This sort of step hasn't been checked against measurements. Where 17 of our saddles' energies from the gas were set against experiments, mostly for small molecules on silicon and metals, r²SCAN+rVV10 was off by 0.38 eV on average (70% of their mean size), and too low in 16. On the same structures the error was 0.30 eV (55%) in rev-vdW-DF2, 0.28 eV (51%) in RPBE.", "In 97 random steps of this kind, searched with one potential, a second search with twice the tries found a path more than 0.1 eV lower, or one with no barrier, in 16, where barriers averaged 0.9 eV. Three slower ones hadn't ended, and neither search can find a mechanism that wasn't among its routes.", "On our structures, mostly of non-metals, VASP's single points repeated 133 of r²SCAN+rVV10's barriers to 0.008 eV on average (1% of their mean size), and 159 reaction energies to 0.012 eV (1%). A finer k-mesh moved such values by under 0.01 eV on average (under 1%), and by 0.17 eV at most.", "Energies are electronic ones, extrapolated to no smearing, with no zero-point, thermal or entropy terms and no spin–orbit coupling. They hold for this slab and coverage, and the slab's size wasn't varied for this case."], "doubts": ["Some of these results are doubtful; see the notes after them."], "reacting_bonds": {"site_and_mechanism": "towards a Si atom bonded to three Si, with the Mo brought to a Si atom bonded to three Si", "bonds_to_form": ["Cl77–Si51", "Mo73–Si54"], "bonds_to_break": ["Mo73–Cl77"]}, "outcome": "One saddle was found on the path. After that the atoms had to be dragged into the product's bonding, and fell out of it when they were let go, so the path's end is no minimum. The path's end lies 0.65 eV above the saddle, so the whole step needs more than its barrier.", "values": [{"quantity": "barrier, for a part of the step, with further reactions"}, {"quantity": "reaction energy to the lowest product found", "definition": "The same equation's energy, to the lowest product of a separate search over sites and conformers, which a learned potential proposed and DFT relaxed. No path to that product was calculated. This case's series take this value. Its route or site, before it relaxed: towards a Si atom bonded to three Si, with the Mo brought to a Si atom bonded to three Si. In it Si52 is bonded to Cl77, Si44, Si43 and Si49; Si54 is bonded to Si45, Si46, Si55 and Mo73; Mo73 is bonded to O74, O75, Si54, Si55 and Cl76; Cl77 is bonded to Si52. Its total moment in r²SCAN+rVV10 is 2.0 μB, unlike that of the path's end.", "eV": {"r²SCAN+rVV10": -0.13, "HSE06-D3(BJ)": -0.22, "rev-vdW-DF2": 0.35, "RPBE": 0.37}, "agreement": "The slab's 3 methods with dispersion disagree on the sign, and span 0.57 eV, or 438% of r²SCAN+rVV10's value. RPBE, without dispersion, has the opposite sign to r²SCAN+rVV10."}], "notes": ["Where two minima follow each other on the path, the saddle between them wasn't located. They can differ in conformation or in bonding.", "No rate is given, since the barrier or the vibrations that were calculated don't support one.", "HSE06-D3(BJ)'s values are less sure, since the program warned of the surface before the step and the path's start (dispersion reference change).", "In rev-vdW-DF2 the atoms' moments differ much from r²SCAN+rVV10's in the saddle.", "RPBE's values are less sure, since the program warned of the saddle (changed spin)."], "states": {"about": "All of these are r²SCAN+rVV10's, unless a key names another method. An atom's number is its place in the cell, and a bonded neighbour is any atom within about 1.3 times the sum of the covalent radii, which at a saddle can be a mere contact. Energies count from the surface before the step, with any arriving gas far away. An imaginary wavenumber is from DFT's curvature along a direction that the optimiser's model gave, so its size is a lower limit. Bader's charges are left out where their basins were doubtful, and on a slab with covalent bonds between like atoms, where their signs can mislead. Löwdin's are on another scale, and are too positive by the electrons that their orbitals miss, as their mean shows. Atoms' moments are Hirshfeld's. A slab's gap and edges are those of the whole thin slab at its k-points, surface states and underside included, so they aren't the material's own. Those points omit Γ, so they can overstate even the slab's gap, and serve only to compare states. The dipole is the whole cell's, and is positive where its positive end is on top.", "in_order": [{"state": "the surface before the step", "is": "a minimum", "energy_eV": 0.0, "lengths_Å": {"Cl77–Si51": 3.42, "Mo73–Si54": 4.45, "Mo73–Cl77": 2.29}, "bonded_neighbours_Å": {"Si51": "Si46 2.33, Si56 2.33, Si43 2.33", "Si54": "Si46 2.33, Si45 2.34, Si55 2.40", "Mo73": "O75 1.66, O74 1.91, Cl77 2.29, Si50 2.50", "Cl77": "Mo73 2.29"}, "loewdin_charges_e": {"Si51": 0.25, "Si54": 0.03, "Mo73": 1.29, "Cl77": -0.31, "mean of all atoms": 0.04}, "moments_muB": {"cell": 0.0, "Mo73": 0.76, "Si54": -0.58}, "gap_eV": {"r²SCAN+rVV10": 0.68, "HSE06-D3(BJ)": 1.05}, "band_edges_from_the_vacuum_eV": {"r²SCAN+rVV10": {"highest_filled": -5.66, "lowest_empty": -4.98}, "HSE06-D3(BJ)": {"highest_filled": -5.86, "lowest_empty": -4.82}}, "dipole_e_Å": -0.43}, {"state": "the path's start", "is": "a minimum", "energy_eV": -0.14, "lengths_Å": {"Cl77–Si51": 5.83, "Mo73–Si54": 4.44, "Mo73–Cl77": 2.25}, "bonded_neighbours_Å": {"Si51": "Si56 2.29, Si46 2.32, Si43 2.33", "Si54": "Si46 2.38, Si45 2.39, Si55 2.40", "Mo73": "O75 1.86, O74 1.86, Cl77 2.25, Si50 2.46, Si42 2.73", "Cl77": "Mo73 2.25"}, "loewdin_charges_e": {"Si51": 0.13, "Si54": -0.17, "Mo73": 1.23, "Cl77": -0.24, "mean of all atoms": 0.04}, "moments_muB": {"cell": 0.0, "Mo73": -0.77, "Si49": 0.49}, "gap_eV": {"r²SCAN+rVV10": 0.3, "HSE06-D3(BJ)": 0.67}, "dipole_e_Å": -0.3, "other_bonds_since_the_reactants": "Si36–Si52, Si42–Mo73 and Si43–O75 formed, and Si36–Si43 parted"}, {"state": "the saddle", "is": "a saddle", "energy_eV": 0.83, "lengths_Å": {"Cl77–Si51": 2.59, "Mo73–Si54": 4.57, "Mo73–Cl77": 2.64}, "angles_deg": {"Mo73–Cl77–Si51": 110, "Cl77–Mo73–Si54": 160}, "imaginary_wavenumber_per_cm": 126, "bonded_neighbours_Å": {"Si51": "Si46 2.33, Si43 2.35, Si56 2.43, Cl77 2.59", "Si54": "Si45 2.38, Si46 2.40, Si55 2.40", "Mo73": "O74 1.90, O75 1.90, Si50 2.46, Si42 2.49, Si55 2.77, Cl77 2.64", "Cl77": "Si51 2.59, Mo73 2.64"}, "loewdin_charges_e": {"Si51": 0.25, "Si54": -0.17, "Mo73": 1.09, "Cl77": -0.33, "mean of all atoms": 0.04}, "moments_muB": {"cell": 2.0, "Mo73": 1.45, "Si49": 0.48, "Si56": -0.48}, "gap_eV": {"r²SCAN+rVV10": 0.48, "HSE06-D3(BJ)": 0.91}, "dipole_e_Å": -0.26, "other_bonds_since_the_reactants": "Si36–Si52, Si42–Mo73 and Si43–O75 formed, and Si36–Si43 parted"}, {"state": "intermediate 1", "is": "a minimum", "energy_eV": 0.03, "lengths_Å": {"Cl77–Si51": 2.09, "Mo73–Si54": 4.31, "Mo73–Cl77": 4.67}, "other_bonds_since_the_reactants": "Si36–Si52, Si42–Mo73 and Si43–O75 formed, and Si36–Si43 parted"}, {"state": "the path's end", "is": "no minimum, but the point to which the atoms were dragged", "energy_eV": 1.49, "lengths_Å": {"Cl77–Si51": 2.09, "Mo73–Si54": 3.19, "Mo73–Cl77": 5.03}, "other_bonds_since_the_reactants": "Si36–Si52, Si42–Mo73, Si43–O75 and Si55–Mo73 formed, and Si36–Si43 parted"}]}, "structures": {"about": "Positions in Å of the reacting groups and the atoms that hold them, with the vacuum along +z. The slab is periodic in its plane, so two bonded atoms may be printed a cell apart. The minima and saddles are r²SCAN+rVV10's.", "the path's start": "Si42 6.92 -1.47 13.56; Si43 4.35 0.85 14.42; Si45 -1.40 -4.00 13.76; Si46 1.15 -1.44 13.77; Si50 5.97 -3.28 14.81; Si51 2.03 0.61 14.42; Si54 -0.42 -2.42 15.27; Si55 8.80 -0.72 14.89; Si56 0.49 2.20 14.99; Mo73 6.27 -1.28 16.21; O74 7.95 -0.50 16.35; O75 5.04 0.02 15.70; Cl77 5.52 -2.30 18.08", "the saddle": "Si42 6.81 -1.53 13.61; Si43 4.51 0.99 14.32; Si45 -1.43 -4.03 13.78; Si46 1.16 -1.50 13.76; Si50 5.87 -3.35 14.95; Si51 2.32 0.26 14.75; Si54 -0.38 -2.51 15.29; Si55 8.77 -0.85 15.05; Si56 0.63 2.00 14.87; Mo73 6.19 -1.14 15.99; O74 7.95 -0.69 16.51; O75 5.55 0.58 15.52; Cl77 3.59 -1.27 16.43"}, "notes_on_the_results": {"doubts": ["The program warned of the electronic state or energy of the lowest product (changed spin).", "The program warned of the lowest product in HSE06-D3(BJ) (dispersion reference change).", "By the path's start, Si36–Si43 parted too. The equation doesn't show that, and the energies include it.", "Another proposed path, which might be lower, came to nothing in DFT. The path has a hump, beyond which no minimum was found.", "The total spin changes between the path's start and the saddle. The crossing between the spin states wasn't calculated, and may lie higher or slow the step.", "The total spin changes between the saddle and intermediate 1. The crossing between the spin states wasn't calculated, and may lie higher or slow the step.", "The single point of the saddle, whose energy is the one used, lies 0.13 eV below the run that made its structure, so the two are probably in different electronic states.", "The program warned of the electronic state or energy of the saddle (changed spin)."]}, "run_times": ["search for the lowest product with the learned potential PET-MAD and D3(BJ), 2 runs (77 atoms): 177 to 195 s each on 16 vCPUs (Intel Xeon).", "first guesses at the step's saddles with the learned potential PET-MAD and D3(BJ), 3 runs (77 atoms): 212 to 344 s each on 16 vCPUs (AMD EPYC, Intel Xeon).", "relaxations with a learned potential, and not DFT, 2 runs (77 atoms): 20 to 25 s each on one shared H100.", "checks of the proposed structures with the learned potential PET-MAD and D3(BJ), 4 runs (77 atoms): 17 to 107 s each on 8 vCPUs (AMD EPYC, Intel Xeon).", "r²SCAN+rVV10 relaxation in our DFT code, with the learned potential PET-MAD choosing the steps, 12 runs (72 to 77 atoms): 31 to 708 s each on 16 vCPUs (AMD EPYC, Intel Xeon).", "r²SCAN+rVV10 single point in our DFT code, with a search for lower electronic states, 20 runs (72 to 77 atoms): 57 to 837 s each on 16 vCPUs (AMD EPYC, AMD EPYC 9755, Intel Xeon, Intel Xeon 6975P-C, Intel Xeon Platinum 8488C).", "r²SCAN+rVV10 relaxation of a molecule in our DFT code, with the learned potential PET-MAD choosing the steps (5 atoms): 17 s on 8 vCPUs (AMD EPYC).", "r²SCAN+rVV10 single point of a molecule in our DFT code, with a search for lower electronic states (5 atoms): 25 s on 8 vCPUs (AMD EPYC).", "search for the step's paths with the learned potential PET-MAD and D3(BJ), 2 runs (77 atoms): 1,958 to 3,382 s each on 16 vCPUs (AMD EPYC, Intel Xeon).", "searches for saddles and their ends with a learned potential, and not DFT, 6 runs (77 atoms): 11 to 279 s each on one shared H100.", "turning groups about their bonds, with no energies, 2 runs: 1 to 2 s each on 4 vCPUs (AMD EPYC).", "r²SCAN+rVV10 search for saddles and their ends in our DFT code, with the learned potential PET-MAD choosing the steps, 3 runs (77 atoms): 35,536 to 41,509 s each on 16 vCPUs (Intel Xeon, Intel Xeon Platinum 8488C).", "rev-vdW-DF2 single point in our DFT code, with a search for lower electronic states, 3 runs (77 atoms): 95 to 208 s each on 16 vCPUs (AMD EPYC, Intel Xeon).", "RPBE single point in our DFT code, with a search for lower electronic states, 3 runs (77 atoms): 83 to 341 s each on 16 vCPUs (AMD EPYC, Intel Xeon).", "HSE06-D3(BJ) single point in our DFT code, with a search for lower electronic states, 3 runs (77 atoms): 15 to 25 s each on one H100.", "r²SCAN+rVV10 force constants by finite differences in our DFT code, 4 runs (77 atoms): 4,646 to 6,438 s each on 16 vCPUs (Intel Xeon, Intel Xeon Platinum 8488C).", "rev-vdW-DF2 single points on 2 structures in our DFT code, with a search for lower electronic states (77 atoms): 853 s on 16 vCPUs (Intel Xeon).", "RPBE single points on 2 structures in our DFT code, with a search for lower electronic states (77 atoms): 311 s on 16 vCPUs (AMD EPYC).", "HSE06-D3(BJ) single points on 2 structures in our DFT code, with a search for lower electronic states (77 atoms): 45 s on one H100."]}